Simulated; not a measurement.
{"formula": "La8Ru3Ir2", "space_group": "C2/m", "property": "electric field gradients and quadrupole couplings", "method": {"name": "r²SCAN", "program": "dft", "known_error": "These runs use's own PAW data, which differ from the ground state's."}, "notes": ["The gradients are for atoms at rest. Vzz is the tensor's principal value of largest size. A coupling is the size of eQVzz/h, for the isotope's tabulated quadrupole moment Q (Stone, IAEA, INDC(NDS)-0833, 2021). A site's number counts its element's sites in the structure's order.", "Spin–orbit coupling is left out, which can move the gradients at and beside Ir. In our tests it moved some heavy elements' by next to nothing, and Bi's in Bi₂Se₃ by over half."], "caution": "Some of these results are doubtful; see the notes after them.", "structure": {"cell": {"a": 12.92, "b": 8.536, "c": 7.092, "beta": 90.26}, "sites": [["La", "4i", 0.1115, 0, 0.3288], ["La", "4i", 0.3838, 0, 0.6599], ["La", "8j", 0.1285, 0.2492, 0.834], ["Ru", "2a", 0, 0, 0], ["Ru", "4h", 0, 0.2686, 0.5], ["Ir", "4i", 0.2467, 0, 0.9952]], "relaxed_in": "r²SCAN", "starting_structure": "a calculated one from the Alexandria database"}, "values": {"sites": {"La1": {"Vzz_1e21_V_per_m2": 9.68, "asymmetry": 0.19, "isotope": "139La", "quadrupole_coupling_size_MHz": 48.2, "highest_NQR_line_MHz": 10.3}, "La2": {"Vzz_1e21_V_per_m2": -4.4, "asymmetry": 0.97, "isotope": "139La", "quadrupole_coupling_size_MHz": 21.9, "highest_NQR_line_MHz": 4.22}, "La3": {"Vzz_1e21_V_per_m2": 4.58, "asymmetry": 0.52, "isotope": "139La", "quadrupole_coupling_size_MHz": 22.8, "highest_NQR_line_MHz": 4.75}, "Ru1": {"Vzz_1e21_V_per_m2": 7.81, "asymmetry": 0.97, "isotope": "101Ru", "quadrupole_coupling_size_MHz": 86.8, "highest_NQR_line_MHz": 23.1}, "Ru2": {"Vzz_1e21_V_per_m2": -3.83, "asymmetry": 0.42, "isotope": "101Ru", "quadrupole_coupling_size_MHz": 42.5, "highest_NQR_line_MHz": 12.4}, "Ir": {"Vzz_1e21_V_per_m2": -18.1, "asymmetry": 0.48, "Vzz_axis": "along a (towards a neighbouring Ru)", "isotope": "191Ir", "quadrupole_coupling_size_MHz": 357, "highest_NQR_line_MHz": 185}}}, "ground_state": {"method": "r²SCAN", "program": "dft", "energy_above_hull_meV_per_atom": 36, "magnetic_order": "none"}, "notes_on_the_results": {"notes": ["By Löwdin's projections in the DFT code, Ir's d orbitals hold 8.13 electrons, and dxy + dx²−y² − (dxz + dyz)/2 − dz² is +0.06, with z along the axis of Vzz. These counts move charge from anions to cations, so they compare only between sites with like neighbours, and to about 0.03 electron. A positive imbalance makes Vzz more positive, but uneven p orbitals, which aren't counted, often outweigh it.", "The gradient at Ir is less sure than the known error says.", "At La1, La2, La3, Ru1 and Ru2, a coarser mesh of k-points may change the gradient by up to a quarter, or by 0.04 × 10²¹ V/m² where it is small.", "Where the asymmetry is near 1, Vzz's sign and axis say little.", "The remaining notes are on the crystal's structure and ground state.", "Started from a learned potential's guess instead, DFT relaxes the crystal into another form, with space group C2/m and 29.89 Å³ per atom, which is 9 meV per atom lower.", "Another structure of this formula, one from Alexandria in space group C2/m too but with its atoms arranged differently, lies 8 meV per atom below the crystal."]}, "run_times": {"this_property": ["r²SCAN single point with electric field gradients (13 atoms, 480 k-points): 90 s on 16 vCPUs (Intel Xeon).", "r²SCAN single point with electric field gradients on a coarser k-mesh as a check (13 atoms, 240 k-points): 1.8 min on 4 vCPUs (Intel Xeon).", "r²SCAN single point (13 atoms, 240 k-points): 33 s on 16 vCPUs (AMD EPYC).", "Together these used 40 vCPU-minutes."]}}